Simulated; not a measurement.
{"formula": "Ti2Ni2Cu2GaAl", "space_group": "P-4m2", "property": "relaxed structure and formation energy", "method": {"name": "r²SCAN", "program": "dft", "known_error": "On alloys and other crystals with few anions or none in our tests, it missed measured formation enthalpies by 0.05 eV per atom and volumes by 1.5% on average. Its competing phases and elements may have used any of our builds. Put on one zero, their energies agreed within 0.13 meV per atom in nine of ten, but about one magnetic run in fifty ended in another state."}, "notes": ["A learned potential took the relaxation's first steps, and DFT finished it. No distortion of lower symmetry was looked for, except any that an order of spins or orbitals brings, so the crystal may be unstable against one.", "The hull is built from a list of measured and predicted phases of these elements, in the same method. Most of those were relaxed by a learned potential and then loosely by DFT, which in a few left the potential's cell as it was.", "In our tests the cohesive energies of 22 transition metals missed by 0.4 eV per atom on average, and a compound carries its elements' errors in proportion.", "The states at the Fermi level are averaged over about 0.1 eV.", "A label such as Ti1 counts that element's sites, in the structure's order.", "Our list of phases has no other structure of this formula, so none was compared."], "structure": {"cell": {"a": 4.171, "c": 5.904}, "sites": [["Ti", "1a", 0, 0, 0], ["Ti", "1c", 0.5, 0.5, 0.5], ["Ni", "2g", 0, 0.5, 0.2532], ["Cu", "2g", 0, 0.5, 0.7487], ["Ga", "1b", 0.5, 0.5, 0], ["Al", "1d", 0, 0, 0.5]], "relaxed_in": "r²SCAN", "before_relaxation": {"source": "a calculated one from the Open Quantum Materials Database", "space_group": "P-4m2", "cell": {"a": 4.21, "c": 5.954}, "sites": [["Ti", "1a", 0, 0, 0], ["Ti", "1c", 0.5, 0.5, 0.5], ["Ni", "2g", 0, 0.5, 0.2505], ["Cu", "2g", 0, 0.5, 0.7497], ["Ga", "1b", 0.5, 0.5, 0], ["Al", "1d", 0, 0, 0.5]]}}, "values": {"formation_energy_eV_per_atom": -0.466, "energy_above_hull_meV_per_atom": 3, "cohesive_energy_eV_per_atom": 4.58, "band_gap_eV": 0.0, "states_at_fermi_level_per_eV_per_atom": 0.43, "unenhanced_sommerfeld_coefficient_mJ_per_K2_per_mol_of_atoms": 1.01, "density_g_per_cm3": 7.06, "volume_Å3_per_atom": 12.84, "magnetic_order": "none", "dimensions_of_bonding": 3, "is_polar": false, "nearest_neighbours_Å": {"Ni–Al": 2.54, "Ti–Ni": 2.54, "Ti–Cu": 2.55, "Cu–Ga": 2.56}, "neighbours": {"Ti1": "4 Cu at 2.56 Å, 4 Ni at 2.57 Å, 4 Ga at 2.95 Å and 2 Al at 2.95 Å", "Ti2": "4 Ni at 2.54 Å, 4 Cu at 2.55 Å, 4 Al at 2.95 Å and 2 Ga at 2.95 Å", "Ni": "4 Ti (2 at 2.54 and 2 at 2.57 Å), 2 Al at 2.54 Å, 2 Ga at 2.57 Å and 6 Cu (1 at 2.93, 4 at 2.95 and 1 at 2.98 Å)", "Cu": "4 Ti (2 at 2.55 and 2 at 2.56 Å), 2 Al at 2.55 Å, 2 Ga at 2.56 Å and 6 Ni (1 at 2.93, 4 at 2.95 and 1 at 2.98 Å)", "Ga": "4 Cu at 2.56 Å, 4 Ni at 2.57 Å and 6 Ti at 2.95 Å", "Al": "4 Ni at 2.54 Å, 4 Cu at 2.55 Å and 6 Ti at 2.95 Å"}, "lowest_mixture_of_other_formulas": [{"formula": "TiNiCuAl", "space_group": "F-43m", "share_of_atoms": 0.5, "formation_energy_eV_per_atom": -0.502, "structure_is_from": "Alexandria"}, {"formula": "TiNiGa", "space_group": "P-62m", "share_of_atoms": 0.375, "formation_energy_eV_per_atom": -0.58, "structure_is_from": "the Materials Project"}, {"formula": "Cu", "share_of_atoms": 0.125}], "energy_above_that_mixture_meV_per_atom": 3}, "notes_on_the_results": {"notes": ["The formation energy is relative to ω-Ti (lower in r²SCAN than its usual form), ferromagnetic fcc Ni, fcc Cu, α-Ga and fcc Al.", "No lower state came from starting with parallel or opposed spins."]}, "run_times": {"relaxation_and_ground_state": ["The learned potential PET-OMat, first guess at the structure, which DFT may not use (8 atoms): 8 s on 4 vCPUs (Intel Xeon).", "r²SCAN single point, 12 runs: from 8 s (8 atoms, 288 k-points, light settings) to 43 s (16 atoms, 144 k-points, spin-polarised, light settings) on 4 vCPUs (AMD EPYC), summing to 3.8 min.", "r²SCAN single point (16 atoms, 150 k-points, spin-polarised, light settings): 22 s on 16 vCPUs (AMD EPYC).", "r²SCAN relaxation (8 atoms, 392 k-points, 5 steps): 19 s on 4 vCPUs (AMD EPYC).", "r²SCAN single point with band energies (8 atoms, 490 k-points, bands at 207 k-points): 27 s on 4 vCPUs (AMD EPYC).", "Together these used 25 vCPU-minutes."]}}